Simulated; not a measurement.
{"formula": "TaIrSi", "space_group": "F-43m", "property": "band gap", "method": {"name": "HSE06, without phonons or spin–orbit coupling, but for the values that name the coupling", "program": "dft", "known_error": "In our tests on nine compounds of Pd, Pt or Ir without moments, none an oxide, fluoride or chloride, HSE06 missed the measured gap by 0.3 eV on average, either way."}, "notes": ["In our tests on eight semiconductors of Ru or Ir, HSE06's gaps were 0.3 eV wider than measured on average, and r²SCAN's were the nearer in six.", "The change that spin–orbit coupling makes to the gap is from HSE06 made self-consistent with it."], "values": {"band_gap_eV": 1.46, "gap_type": "indirect", "valence_top_at": "L", "conduction_bottom_at": "X", "least_direct_gap_eV": 2.24, "least_direct_gap_at": "X", "band_gap_with_spin_orbit_eV": 1.42, "least_direct_gap_with_spin_orbit_eV": 2.26}, "structure": {"cell": {"a": 5.917}, "sites": [["Ta", "4a", 0, 0, 0], ["Ir", "4c", 0.25, 0.25, 0.25], ["Si", "4b", 0.5, 0.5, 0.5]], "relaxed_in": "r²SCAN", "starting_structure": "a calculated one from the Alexandria database"}, "ground_state": {"method": "r²SCAN", "program": "dft", "energy_above_hull_meV_per_atom": 45, "band_gap_eV": 1.0, "band_gap_with_spin_orbit_eV": 0.96, "magnetic_order": "none"}, "notes_on_the_results": {"notes": ["The remaining notes are on the crystal's structure and ground state.", "The crystal lies 45 meV per atom above another structure of this formula, a measured one (COD 7222613) in space group Pnma."]}, "run_times": {"this_property": ["HSE06 single point with band energies (3 atoms, 7×7×7 k-mesh, bands at 3 k-points): 11 s on 16 vCPUs (AMD EPYC).", "HSE06 single point (3 atoms, 4×4×4 k-mesh): 3 s on 16 vCPUs (AMD EPYC).", "HSE06+SOC single point (3 atoms, 4×4×4 k-mesh): 8 s on 16 vCPUs (AMD EPYC).", "Together these used 5.9 vCPU-minutes."]}}